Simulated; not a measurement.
{"formula": "CaLaPdZn", "space_group": "Amm2", "property": "plasma frequency and Fermi velocity", "method": {"name": "r²SCAN", "program": "The DFT code and BoltzTraP2 26.3.1", "known_error": "In our tests on 28 metals, its plasma frequencies missed the measured ones by 13% in the median and were mostly too high, most of all in the magnets Fe and FeSn, at 1.7 and 2.6 times the measured."}, "notes": ["BoltzTraP2 interpolated the bands from 342 irreducible k-points. The sums over the Fermi surface are at 300 K, without spin–orbit coupling. The plasma frequency is Drude's, unscreened. All electrons are taken to have one mean free path λ, which isn't calculated. Correlations that make electrons heavier are left out."], "values": {"plasma_frequency_eV": 3.22, "rms_fermi_velocity_1e5_m_per_s": 3.57, "resistivity_times_mean_free_path_1e-16_ohm_m2": 18.9, "lowest_plasma_frequency_eV": 3.17, "highest_plasma_frequency_eV": 3.26, "resistivity_times_mean_free_path_along_best_axis_1e-16_ohm_m2": 18.4, "resistivity_times_mean_free_path_along_worst_axis_1e-16_ohm_m2": 19.5}, "structure": {"cell": {"a": 4.312, "b": 4.11, "c": 11.615}, "sites": [["Ca", "2a", 0, 0, 0], ["La", "2b", 0.5, 0, 0.2794], ["Pd", "2a", 0, 0, 0.7136], ["Zn", "2b", 0.5, 0, 0.5707]], "relaxed_in": "r²SCAN", "starting_structure": "a calculated one from the Alexandria database"}, "ground_state": {"method": "r²SCAN", "program": "dft", "energy_above_hull_meV_per_atom": 21, "magnetic_order": "none"}, "notes_on_the_results": {"notes": ["The plasma frequency is 3.26 eV along a, 3.23 along c and 3.17 along b, with a root mean square of 3.22. On their own k-mesh, these sums have 0.80 states per eV and atom at the Fermi level.", "The resistivity times λ is 18.4 × 10⁻¹⁶ Ω m² along c, 18.8 along a and 19.5 along b, with a harmonic mean of 18.9."]}, "run_times": {"this_property": ["r²SCAN single point with band energies, 3 runs (4 atoms, 480 k-points): from 18 s (bands at 132 k-points) to 21 s (bands at 342 k-points) on 4 vCPUs (AMD EPYC), summing to 57 s.", "BoltzTraP2, band interpolation and Boltzmann transport, 2 runs (4 atoms, 4 bands): 3 s (132 irreducible k-points) and 3 s (342 irreducible k-points) on 4 vCPUs (AMD EPYC).", "Together these used 4.2 vCPU-minutes."]}}